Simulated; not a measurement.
{"formula": "Ag2CoCr2S6", "space_group": "C2/m", "property": "lattice thermal conductivity", "of": {"temperature_K": 600}, "method": {"name": "the phonons' Boltzmann equation with three-phonon, four-phonon and isotope scattering but none by electrons or spins, and wave-like tunnelling between branches, on forces from r²SCAN", "program": "The DFT code, phono3py 4.13 and FourPhonon 1.3, with our own scripts for the force constants", "known_error": "In our test of r²SCAN near 300 K on 7 crystals with such strongly damped phonons, it was typically a factor of 1.4 from the measured value, and mostly too low. None of those was a metal or a magnet, or held hydrogen."}, "notes": ["The crystal is taken as perfectly ordered, and any mixing of its elements on one kind of site, as in a solid solution, would usually lower the conductivity, and greatly if their masses differ widely.", "The conductivity is a mean over directions, for the perfect lattice as it is at 0 K, whether or not that survives to this temperature.", "The force constants were fitted to the forces in 126 randomly displaced supercells, without the long-range forces of Born charges, which need a gap.", "The forces are those of the ferromagnetic state that was calculated, at 0 K. Heat that the spins carry is left out, and so is their scattering of phonons. That scattering would lower the lattice's part, above all where the spins are disordered.", "In r²SCAN the crystal has no gap, or one of under 0.1 eV. Heat that electrons carry, which is most of a good metal's, is left out, and so is their scattering of phonons. In our test, InAs, InSb and black phosphorus, whose calculated gaps are under 0.1 eV, came within 13% of their measured conductivities. Cu, TiC and θ-TaN came within 15% of the lattice's part in published calculations that have that scattering, but W was 4 times as high. Al was about 2 to 3.5 times as high as published even without it. TiN, HfN, TaC and NbC, which were checked for their high values, were 4 to 9 times as high as published lattice parts.", "The strongest bonds set the cubic forces' share, which says little of a loosely held atom.", "The carriers' medians are weighted by the heat that each mode carries, and that of the free path needn't be the product of the other two. These medians follow whichever modes still carry the heat, so more scattering can raise them.", "Branches are counted from the lowest at each wavevector.", "The phonons' mesh has 810 wavevectors, and a listed mode's share of the heat is that of all its equivalent wavevectors together. The modes nearest Γ also stand for the longer waves that the mesh misses, so their shares, and those of the lowest frequencies, depend on the mesh. The four-phonon rates are sampled at random, so the lifetime and share of a mode that is scattered mostly that way can be far off.", "Tunnelling between branches is in the conductivity, and is left out of the shares of the heat and of the medians.", "An element's sites are numbered in the order in which the structure lists them.", "The heat capacity and the diffusivity too are the vibrations' alone.", "The supercells' electrons are smeared by 0.2 eV, which weakens any anomaly that comes from the Fermi surface.", "Wavevectors q are in the reciprocal axes of the conventional cell.", "The remaining notes are on the crystal's structure and ground state.", "r²SCAN can give a metal moments that are too large, or that the real one lacks, and can choose the wrong order."], "caution": "Some of these results are doubtful; see the notes after them.", "values": {"conductivity_W_per_m_K": 3.0, "conductivity_by_axis_W_per_m_K": {"a": 2.9, "b": 3.0, "c": 3.0}, "principal_conductivities_W_per_m_K": [2.5, 3.0, 3.5], "isotopically_pure_conductivity_W_per_m_K": 3.0, "conductivity_in_100_nm_grains_W_per_m_K": 2.5, "conductivity_by_axis_within_one_100_nm_grain_W_per_m_K": {"a": 2.6, "b": 2.6, "c": 2.3}, "frequency_below_which_heat_is_carried_in_100_nm_grains_cm-1": {"50%": 90, "90%": 178}, "percent_of_heat_by_the_lowest_three_branches_in_100_nm_grains": 15, "lattice_thermal_diffusivity_mm2_per_s": 1.4, "isochoric_heat_capacity_MJ_per_m3_K": 2.07, "heat_carriers": {"median_free_path_nm": 10, "median_speed_km_per_s": 2.7, "median_lifetime_ps": 3.2, "percent_of_heat_capacity_that_carries_half_the_heat": 3.0}, "frequency_below_which_heat_is_carried_cm-1": {"50%": 82, "90%": 169}, "percent_of_heat_by_frequency_cm-1": {"0 to 25": 16, "25 to 50": 11, "50 to 75": 15, "75 to 100": 22, "100 to 125": 13, "125 to 150": 8, "150 to 175": 6, "175 to 200": 4, "200 to 225": 2, "over 225": 3}, "percent_of_heat_by_branch": {"1": 14, "2": 6, "3": 3, "4": 6, "5": 17, "6": 16, "7 to 33": 38}, "modes_that_carry_the_most_heat": [{"branch": 1, "at": "q = (1/9, 1/5, −1/9)", "equivalent_wavevectors": 4, "frequency_cm-1": 22, "speed_km_per_s": 5.0, "lifetime_ps": 20, "percent_of_heat": 2.6}, {"branch": 1, "at": "q = (1/9, 0, 0)", "equivalent_wavevectors": 2, "frequency_cm-1": 11, "speed_km_per_s": 4.8, "lifetime_ps": 32, "percent_of_heat": 2.5}, {"branch": 2, "at": "q = (1/9, 0, −1/9)", "equivalent_wavevectors": 2, "frequency_cm-1": 21, "speed_km_per_s": 5.0, "lifetime_ps": 21, "percent_of_heat": 1.6}, {"branch": 1, "at": "q = (0, 1/5, 1/9)", "equivalent_wavevectors": 4, "frequency_cm-1": 19, "speed_km_per_s": 2.5, "lifetime_ps": 42, "percent_of_heat": 1.5}, {"branch": 4, "at": "q = (0, 1/5, 1/9)", "equivalent_wavevectors": 4, "frequency_cm-1": 35, "speed_km_per_s": 4.3, "lifetime_ps": 10, "percent_of_heat": 1.1}, {"branch": 1, "at": "q = (2/9, 0, −1/9)", "equivalent_wavevectors": 2, "frequency_cm-1": 19, "speed_km_per_s": 3.3, "lifetime_ps": 42, "percent_of_heat": 1.0}, {"branch": 4, "at": "q = (0, 0, 1/9)", "equivalent_wavevectors": 2, "frequency_cm-1": 32, "speed_km_per_s": 6.1, "lifetime_ps": 9.9, "percent_of_heat": 0.9}, {"branch": 2, "at": "q = (0, 1/5, 0)", "equivalent_wavevectors": 2, "frequency_cm-1": 18, "speed_km_per_s": 2.5, "lifetime_ps": 38, "percent_of_heat": 0.9}], "heat_capacity_weighted_anharmonic_linewidth_percent_of_frequency": 5.3, "that_linewidth_without_four_phonon_scattering_percent": 1.3, "cubic_forces_at_classical_thermal_displacements_percent_of_harmonic": 25, "four_phonon_percent_of_heat_carrying_phonons_scattering": 28, "tunnelling_percent_of_conductivity": 8}, "structure": {"cell": {"a": 5.973, "b": 9.988, "c": 7.274, "beta": 100.34}, "sites": [["Ag", "4g", 0, 0.1558, 0], ["Co", "2c", 0, 0, 0.5], ["Cr", "4h", 0, 0.3483, 0.5], ["S", "4i", 0.3507, 0, 0.6891], ["S", "8j", 0.1223, 0.163, 0.3278]], "relaxed_in": "r²SCAN", "starting_structure": "a calculated one from the Alexandria database"}, "ground_state": {"method": "r²SCAN", "program": "dft", "energy_above_hull_meV_per_atom": 68, "magnetic_order": "ferromagnetic", "kind_of_order_is_decided_in_this_method": false}, "notes_on_the_results": {"notes": ["The direction of the lowest principal value lies 37° from a.", "The conductivity would be 90% higher without four-phonon scattering, and 1% lower in the relaxation-time approximation. The rise without four-phonon scattering is more than those collisions' share suggests, partly since it rests on modes with little other scattering, which are sampled coarsely.", "Our own correction for the longest sound waves, which phono3py's mesh samples poorly, gives 6% of the conductivity.", "The grains' walls are taken to scatter every phonon. The conductivity in grains includes 0.23 W/(m K) of tunnelling, which was calculated again with the walls' scattering added to the modes' widths. The values by axis within one grain include tunnelling.", "Tunnelling isn't calculated again for the mean values without four-phonon scattering and with one isotope of each element, but is held at 0.23 W/(m K).", "By the fitted force constants, the lowest optical mode at Γ is 31 cm⁻¹, moving the atoms mostly along a, with 99% of its kinetic energy on Ag; and the lowest mode of the waves that double the cell, at q = (0, 0, 1/2), is 15 cm⁻¹, moving the atoms mostly along a, with 53% of its kinetic energy on S (34% on S2 and 19% on S1), 30% on Cr and 17% on Co. Under 40 cm⁻¹ the fit can be off by tens of cm⁻¹, and can hide a weak instability. A mode can be low because its atoms are heavy, so these shares needn't show which atom is held most loosely.", "At 600 K its phonons are strongly damped. Heat then also shifts their frequencies, which is left out, and can change the value by a third or more.", "In its harmonic spectrum, by frozen waves, a mode at Γ or on the zone's boundary is too soft, beside the calculation's noise, to be sure of its frequency or that it's real.", "The remaining notes are on the crystal's structure and ground state.", "The magnetic order is undecided, since the lowest states are too close to rank with confidence.", "The ground state's bands, in r²SCAN, touch or overlap only slightly, and that functional can close a real gap."]}, "run_times": {"this_property": ["Drawing of randomly displaced supercells: 2 s on 4 vCPUs (AMD EPYC).", "r²SCAN single point, 132 runs (spin-polarised): from 32 s (33 atoms, 24 k-points) to 11 min (55 atoms, 30 k-points) on 16 vCPUs (Intel Xeon), summing to 3.9 h.", "phono3py and FourPhonon, phonon Boltzmann transport with three-phonon scattering and randomly sampled four-phonon processes, after a fit of force constants to given forces (11 atoms, 810 three-phonon q-points): 7.1 min on 16 vCPUs (AMD EPYC).", "Together these used 65 vCPU-hours."]}}